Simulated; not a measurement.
{"formula": "ScMgZr2", "space_group": "P4mm", "property": "Bader charges", "method": {"name": "r²SCAN, with Bader's analysis of the density", "program": "our DFT code", "known_error": "In our tests on over 100 crystals, our DFT code's and VASP's mean charges of an element differed by 0.01 e in the median, and by about 0.3 e at most, in perchlorates, where our DFT code's match a calculation with all the electrons."}, "notes": ["Sites are numbered by element in the order of the structure's list, and are given only where an element's atoms differ by 0.05 e or more.", "A Bader charge is not an oxidation state: in a salt it's usually smaller, and in an alloy it also counts how the atoms share the space.", "Our own script averages the atoms' charges, and gives any maximum of the density on a bond between two like atoms of a non-metal or metalloid to those atoms.", "Electrons between the atoms, as in an electride, count as an atom's unless the density has a maximum there."], "values": {"mean_charges_e": {"Sc": 0.95, "Mg": 0.38, "Zr": -0.66}, "charges_of_unlike_sites_e": {"Zr1": -0.81, "Zr2": -0.52}, "mean_basin_volumes_Å3": {"Sc": 16.5, "Mg": 17.2, "Zr": 29.8}}, "structure": {"cell": {"a": 3.219, "c": 9.009}, "sites": [["Sc", "1a", 0, 0, 0], ["Mg", "1b", 0.5, 0.5, 0.2545], ["Zr", "1a", 0, 0, 0.5068], ["Zr", "1b", 0.5, 0.5, 0.7543]], "relaxed_in": "r²SCAN", "starting_structure": "a calculated one from the Alexandria database"}, "ground_state": {"method": "r²SCAN", "program": "our DFT code", "energy_above_hull_meV_per_atom": 45, "magnetic_order": "none"}, "run_times": {"this_property": ["Our DFT code, r²SCAN single point with Bader charges (4 atoms, 2,250 k-points): 33 s on 4 vCPUs (AMD EPYC)."]}}